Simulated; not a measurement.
{"formula": "Zn2AsPO7", "space_group": "Cm", "property": "second-order optical susceptibility", "method": {"name": "r²SCAN perturbation theory to third order, for the electrons at low frequency with the ions held", "program": "The DFT code, with our own scripts for the figures over directions", "known_error": "In our tests on 17 crystals with gaps over 1.5 eV in r²SCAN, a main entry was typically 15% from the one measured with infrared light and at worst 3 times it, in NaNO₂, and small entries were far rougher."}, "notes": ["The response has local fields but no excitons, and keeps r²SCAN's own gap, which is about 3.4 eV on its k-mesh, though a mesh can miss the band edges.", "d is half of χ⁽²⁾, in Voigt's notation with x along a, y along b and z normal to both. Symmetry, and Kleinman's at low frequency, gives the entries that aren't listed, and all change sign in the inverted crystal.", "A powder's d is Kurtz and Perry's root mean square over orientations, which ignores phase matching. The largest d is a size, without its sign.", "Miller's ratio is the powder's d over the cube of the mean linear susceptibility.", "r²SCAN can make the gap of an oxide of Zn far too narrow and the electrons' response too large, as in our tests it made ZnO's d₃₃ three times what Zu et al. (arXiv:2304.14532) measured.", "The remaining notes are on the crystal's structure and ground state.", "The gap in r²SCAN is typically 20 to 30% too narrow, by our tests."], "caution": "Some of these results are doubtful; see the notes after them.", "values": {"powder_d_pm_per_V": 0.88, "largest_d_with_pump_and_harmonic_polarised_alike_pm_per_V": 1.33, "light_polarised_for_that_d": "at θ = 53° from z and φ = 180° from x", "d_pm_per_V": {"d33": -1.17, "d31": 1.16, "d13": -0.52, "d11": 0.38, "d12": 0.13, "d32": -0.1}, "refractive_indices_for_light_polarised": {"at θ = 40° from z and φ = 180° from x": 1.782, "along b": 1.793, "at θ = 50° from z and φ = 0° from x": 1.816}, "miller_ratio_pm_per_V": 0.079}, "structure": {"cell": {"a": 6.682, "b": 8.31, "c": 4.726, "beta": 106.42}, "sites": [["Zn", "4b", 0, 0.1927, 0], ["As", "2a", 0.258, 0, 0.6182], ["P", "2a", 0.6954, 0, 0.4389], ["O", "2a", 0.0975, 0, 0.2756], ["O", "2a", 0.5096, 0, 0.5876], ["O", "2a", 0.8853, 0, 0.7164], ["O", "4b", 0.1893, 0.3481, 0.2607], ["O", "4b", 0.2527, 0.1678, 0.8145]], "relaxed_in": "r²SCAN", "starting_structure": "a calculated one from the Open Quantum Materials Database"}, "ground_state": {"method": "r²SCAN", "program": "dft", "energy_above_hull_meV_per_atom": 13, "magnetic_order": "none"}, "notes_on_the_results": {"notes": ["A vibration at Γ is imaginary, at 35i cm⁻¹, so in r²SCAN the crystal would distort, unless zero-point motion or heat holds it. The values are for the structure as it stands."]}, "run_times": {"this_property": ["r²SCAN DFPT Raman tensors and χ⁽²⁾ with their ground state (11 atoms, 36 k-points, 5×5×5 k-mesh for the density and further k-points of its own for the field's response): 3.0 min on 16 vCPUs (Intel Xeon)."]}}